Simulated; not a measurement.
{"formula": "TlU3O9", "space_group": "Cmmm", "property": "band gap", "method": {"name": "HSE06, without phonons or spin–orbit coupling", "program": "dft", "known_error": "We have no test on such magnets, and in our tests on four magnetic dioxides of actinides HSE06 missed the measured gap by 0.3 eV on average."}, "notes": ["Whether the gap is direct is judged in the zone of the magnetic cell, which is twice as large as the crystal's primitive cell and folds its bands.", "Spin–orbit coupling, which is left out, may narrow this gap.", "In our tests on 202 insulators with thallium, it took 0.15 eV off the gap in the median, and up to 1.0.", "The remaining notes are on the crystal's structure and ground state.", "The ground state's moments on uranium are the spins alone, without the orbital moments that spin–orbit coupling brings. The real moments on uranium, and their order, may be quite different, or they may vanish.", "r²SCAN+U can choose the wrong magnetic order, or give one to a crystal that really has none.", "With a U, an order of the f orbitals can distort a crystal far more than it really does."], "structure": {"cell": {"a": 8.106, "b": 13.835, "c": 4.167}, "sites": [["Tl", "2a", 0, 0, 0], ["U", "2c", 0.5, 0, 0.5], ["U", "4f", 0.25, 0.25, 0.5], ["O", "2b", 0.5, 0, 0], ["O", "4e", 0.25, 0.25, 0], ["O", "4j", 0, 0.2102, 0.5], ["O", "8q", 0.1981, 0.3937, 0.5]], "relaxed_in": "r²SCAN+U (U = 1 eV on uranium)", "starting_structure": "a calculated one from the Alexandria database"}, "values": {"band_gap_eV": 2.8, "gap_type": "direct", "least_direct_gap_eV": 2.8, "band_gap_with_spin_orbit_eV": null, "sizes_of_the_largest_moments_within_atomic_spheres_μB": {"U": 0.88}}, "ground_state": {"method": "r²SCAN+U", "program": "dft", "energy_above_hull_meV_per_atom": 36, "band_gap_eV": 1.43, "band_gap_with_spin_orbit_eV": 0.99, "magnetic_order": "antiferromagnetic"}, "notes_on_the_results": {"notes": ["HSE06 with spin–orbit coupling isn't set up here for magnets. The change that the coupling makes in r²SCAN+U would leave a gap of 2.35 eV, but what it does to this partly filled shell there needn't hold in HSE06.", "The remaining notes are on the crystal's structure and ground state.", "The crystal's relaxation began in space group P6/mmm with 13 atoms in the primitive cell, and didn't keep that symmetry."]}, "run_times": {"this_property": ["HSE06 single point with band energies (26 atoms, 3×3×3 k-mesh, bands at 5 k-points, spin-polarised): 11 min on 16 vCPUs (Intel Xeon).", "HSE06 single point with band energies (26 atoms, 3×3×3 k-mesh, bands at 5 k-points, spin-polarised): 4.8 min on 32 vCPUs (Intel Xeon).", "PBEsol+U single point, 2 runs (26 atoms, 8 k-points, spin-polarised): 36 to 72 s each on 4 vCPUs (Intel Xeon).", "PBEsol+U search for the lowest filling of the orbitals (26 atoms, 8 k-points, spin-polarised, light settings): 4.2 min on 4 vCPUs (Intel Xeon).", "Together these used 5.9 vCPU-hours."]}}